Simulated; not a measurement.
{"formula": "Zr(AsO4)F", "space_group": "C2/m", "property": "band gap", "method": {"name": "HSE06, without phonons or spin–orbit coupling, but for the values that name the coupling", "program": "dft"}, "notes": ["HSE06's band edges were sought on its k-mesh, at points where the ground state's bands lie at or near their edges, and where its own levels pointed to a narrower gap. So a place that symmetry doesn't fix is usually taken from those bands, and is only rough.", "Coordinates of k are in the reciprocal axes of the conventional cell."], "structure": {"cell": {"a": 8.833, "b": 6.705, "c": 6.443, "beta": 107.53}, "sites": [["Zr", "4i", 0.2155, 0, 0.1188], ["As", "4i", 0.3501, 0, 0.7072], ["O", "4i", 0.231, 0, 0.4547], ["O", "4i", 0.4574, 0, 0.2646], ["O", "8j", 0.1956, 0.3145, 0.1406], ["F", "4i", 0.0247, 0, 0.8334]], "relaxed_in": "r²SCAN", "starting_structure": "a calculated one from the Alexandria database"}, "values": {"band_gap_eV": 6.5, "gap_type": "indirect", "valence_top_at": "near k = (0, 0.33, 0)", "conduction_bottom_at": "zone-boundary point k = (1, 0, 0)", "least_direct_gap_eV": 6.53, "least_direct_gap_at": "zone-boundary point k = (1, 0, 0)", "band_gap_with_spin_orbit_eV": 6.5}, "ground_state": {"method": "r²SCAN", "program": "dft", "energy_above_hull_meV_per_atom": 0, "band_gap_eV": 5.19, "magnetic_order": "none"}, "notes_on_the_results": {"notes": ["Spin–orbit coupling doesn't change the gap in r²SCAN on this structure, and so is taken not to change HSE06's."], "on_the_method": {"known_error": "In our tests on 19 crystals other than halides to which it gave over 6 eV, HSE06 missed the measured gap, mostly an edge of absorption, by 0.65 eV on average, and was usually too narrow."}}, "run_times": {"this_property": ["HSE06 single point with band energies (14 atoms, 30 k-points, bands at 8 k-points): 17 s on 16 vCPUs (AMD EPYC).", "r²SCAN+SOC single point with band energies (14 atoms, 48 k-points, with a search for the band edges over many further k-points): 9 s on 16 vCPUs (AMD EPYC).", "Together these used 6.9 vCPU-minutes.", "Of these, the runs added for a study of the band edges with spin–orbit coupling (methods run: r²SCAN+SOC) used 2.4 vCPU-minutes.", "A calculation may also rest on runs that weren't added for it."]}}